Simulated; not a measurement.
{"formula": "MgSn2Sb2", "space_group": "Cmc2_1", "property": "Mössbauer parameters", "of": {"nucleus": "121Sb"}, "method": {"name": "r²SCAN+rVV10", "program": "dft", "known_error": "In our tests its isomer shifts missed 16 measured ones by 0.5 mm/s on average, and its quadrupole couplings missed 83 measured ones of various elements, three of them Sb's, by 10% in the median."}, "notes": ["The parameters are for atoms at rest. Velocities are for the γ ray of 37.13 keV. The coupling is eQVzz, for the ground level's tabulated quadrupole moment Q of −543 mb (Stone, IAEA, INDC(NDS)-0833, 2021). A site's number counts its element's sites in the structure's order.", "The isomer shift is against InSb, from the density at the nucleus by a straight line that is fitted to the measured shifts of 16 sites. In our tests that line put InSb itself at +0.47 mm/s, and not at zero. How well it ranks similar crystals hasn't been tested.", "Spin–orbit coupling is left out, which can move the gradients at and beside Sn and Sb. In our tests it moved some heavy elements' by next to nothing, and Bi's in Bi₂Se₃ by over half.", "Where the asymmetry is near 1, the signs and Vzz's axis say little."], "values": {"sites": {"Sb1": {"isomer_shift_mm_per_s": -1.17, "quadrupole_coupling_mm_per_s": -6.02, "Vzz_1e21_V_per_m2": 13.7, "asymmetry": 0.97, "Vzz_axis": "along a"}, "Sb2": {"isomer_shift_mm_per_s": -0.93, "quadrupole_coupling_mm_per_s": -5.64, "Vzz_1e21_V_per_m2": 12.9, "asymmetry": 0.82, "Vzz_axis": "towards a neighbouring Sn"}}, "mean_isomer_shift_mm_per_s": -1.05}, "structure": {"cell": {"a": 4.639, "b": 17.506, "c": 7.01}, "sites": [["Mg", "4a", 0, 0.0947, 0], ["Sn", "4a", 0, 0.3078, 0.1719], ["Sn", "4a", 0, 0.4712, 0.803], ["Sb", "4a", 0, 0.0714, 0.5908], ["Sb", "4a", 0, 0.3151, 0.6052]], "relaxed_in": "r²SCAN+rVV10", "starting_structure": "a calculated one from the Open Quantum Materials Database"}, "ground_state": {"method": "r²SCAN+rVV10", "program": "dft", "energy_above_hull_meV_per_atom": 140, "magnetic_order": "none"}, "notes_on_the_results": {"notes": ["By Löwdin's projections, Sb1's valence shell holds 1.73 s and 3.70 p electrons, of which the p orbital along the axis of Vzz holds 1.08 electrons, and the two across it 1.31 each on average; Sb2's valence shell holds 1.73 s and 3.76 p electrons, of which the p orbital along the axis of Vzz holds 1.10 electrons, and the two across it 1.33 each on average. These counts move charge from anions to cations, so they compare only between sites with like neighbours, and to about 0.03 electron. In our tests such counts followed large changes of a gradient, but not always those of about 10%. In a few test crystals an s electron was worth about −19 mm/s of shift, and a p electron +1."]}, "run_times": {"this_property": ["r²SCAN+rVV10 single point with electric field gradients, 2 runs (10 atoms): 25 s (756 k-points) and 42 s (1,512 k-points) on 16 vCPUs (AMD EPYC).", "r²SCAN+rVV10 single point (10 atoms, 360 k-points): 29 s on 16 vCPUs (AMD EPYC).", "Together these used 26 vCPU-minutes."]}}